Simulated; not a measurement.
{"formula": "TlCu2O2", "space_group": "Imma", "property": "electronic permittivity and Born charges", "method": {"name": "HSE06 perturbation theory, with the ions held, on the structure from r²SCAN, in its magnetic order and averaged over that order's domains", "program": "dft", "known_error": "In our tests of HSE06 on 15 magnetic insulators, beside four in which it gave no value or didn't finish, the electronic permittivity was typically 6% from the measured one, and no crystal's mean error was much over 10%, except in two compounds of Eu, whose values were 20 and 51% too high."}, "notes": ["The indices and the reflectance, at normal incidence, hold well below the gap and above the vibrations, and the polarisability is by Clausius and Mossotti's relation. A single permittivity is a mean over directions, and the single index and the reflectance follow from the mean electronic permittivity. The principal indices are listed lowest first, and the birefringence is their spread.", "Tensors have x along a and y in the plane of a and b, and a Born tensor is that of the atom at its site's listed position, with a row for each direction of the field. An element's sites are numbered in the structure's order.", "The structure's stability wasn't tested in HSE06.", "The values leave out spin–orbit coupling.", "The remaining notes are on the crystal's structure and ground state.", "r²SCAN can choose the wrong magnetic order, or give one to a crystal that really has none."], "caution": "Some of these results are doubtful; see the notes after them.", "structure": {"cell": {"a": 5.498, "b": 6.1, "c": 8.956}, "sites": [["Tl", "4e", 0, 0.25, 0.6059], ["Cu", "4a", 0, 0, 0], ["Cu", "4c", 0.25, 0.25, 0.25], ["O", "8h", 0, 0.0349, 0.2018]], "relaxed_in": "r²SCAN", "starting_structure": "a measured one from the Crystallography Open Database"}, "values": {"electronic_permittivity": 7.09, "refractive_index": 2.66, "principal_refractive_indices": [2.429, 2.772, 2.774], "birefringence": 0.345, "reflectance_below_the_gap": 0.206, "electronic_polarisability_Å3_per_formula_unit": 12.0, "electronic_permittivity_tensor": [[7.68, 0, 0], [0, 7.7, 0], [0, 0, 5.9]], "born_charges_e": [{"site": "Tl", "mean": 1.98, "tensor": [[1.27, 0, 0], [0, 2.41, 0], [0, 0, 2.25]]}, {"site": "Cu1", "mean": 0.46, "tensor": [[-0.3, 0, 0], [0, 0.09, 0.28], [0, 0.34, 1.59]]}, {"site": "Cu2", "mean": 1.84, "tensor": [[2.54, 0, 0.53], [0, 2.19, 0], [0.35, 0, 0.77]]}, {"site": "O", "mean": -2.14, "tensor": [[-1.76, 0, 0], [0, -2.34, 0.45], [0, 0.19, -2.3]]}]}, "ground_state": {"method": "r²SCAN", "program": "dft", "energy_above_hull_meV_per_atom": 0, "magnetic_order": "antiferromagnetic"}, "notes_on_the_results": {"notes": ["Where the gap without exact exchange is narrow or closed, as it is here, HSE06's electronic permittivity can be far off.", "The remaining notes are on the crystal's structure and ground state.", "A non-collinear magnetic order, of which none was calculated, is likely to be lower.", "Without a U, the gap in r²SCAN of a compound with moments on an open d shell can be several times too narrow."]}, "run_times": {"this_property": ["HSE06 single point (20 atoms, 30 k-points, spin-polarised): 89 s on 16 vCPUs (Intel Xeon).", "HSE06 DFPT permittivity and Born charges with their ground state (20 atoms, 30 k-points, further k-points of its own for the field's response, spin-polarised): 15 min on 32 vCPUs (Intel Xeon).", "Together these used 8.5 vCPU-hours."]}}